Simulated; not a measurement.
{"formula": "C2H3F2NO", "space_group": "P2_1/c", "property": "relaxed structure and formation energy", "method": {"name": "r²SCAN+rVV10", "program": "dft", "known_error": "On molecular and organic crystals with hydrogen in our tests, none with a Hubbard U, it put 14 formation energies 0.1 eV per atom below their measured enthalpies, and made volumes 5% too small, on average. Its competing phases and elements may have used any of our builds. Put on one zero, their energies agreed within 0.13 meV per atom in nine of ten, but about one magnetic run in fifty ended in another state."}, "notes": ["The hull is built from a list of measured and predicted phases of these elements, in the same method. Most of those were relaxed by a learned potential and then loosely by DFT, which in a few left the potential's cell as it was.", "The formation energy leaves out zero-point energy, which matters with so much hydrogen, and in our tests those of compounds rich in N–H bonds lay 0.06 to 0.19 eV per atom below their measured enthalpies.", "The cohesive energy is relative to free atoms, and not to free molecules.", "An organic compound can lie far above the hull and still keep, since its bonds change only over high barriers.", "The groups are judged by their atoms' distances, and leave out bonds to metals.", "A label such as C1 counts that element's sites, in the structure's order.", "The formation energy is relative to graphite, H₂ molecules, O₂ molecules, N₂ molecules and F₂ molecules.", "Our list of phases has no other structure of this formula, so none was compared.", "In a crystal of molecules, the gap in r²SCAN+rVV10 was typically 35 to 45% narrower than by G₀W₀ in our tests."], "values": {"formation_energy_eV_per_atom": -0.901, "energy_above_hull_meV_per_atom": 193, "cohesive_energy_eV_per_atom": 4.44, "band_gap_eV": 4.85, "gap_is_direct": false, "least_direct_gap_eV": 4.95, "density_g_per_cm3": 1.97, "volume_Å3_per_atom": 8.89, "magnetic_order": "none", "covalent_groups_of_non_metals_per_formula_unit": {"C2H3F2NO": 1}, "dimensions_of_bonding": 0, "is_polar": false, "nearest_neighbours_Å": {"H–N": 1.02, "C–H": 1.09, "C–O": 1.24, "C–F": 1.36}, "neighbours": {"C1": "1 H at 1.09 Å, 2 F at 1.36 and 1.37 Å and 1 C at 1.53 Å", "C2": "1 O at 1.24 Å, 1 N at 1.32 Å (O–C–N 125°) and 1 C at 1.53 Å", "H1": "1 C at 1.09 Å", "H2 and H3": "1 N at 1.02 Å, facing 1 O at 1.94 Å (N–H···O 152 to 177°)", "O": "1 C at 1.24 Å", "N": "2 H at 1.02 Å (120° apart) and 1 C at 1.32 Å", "F1 and F2": "1 C at 1.36 to 1.37 Å"}, "lowest_mixture_of_other_formulas": [{"formula": "NH4(HF)3F", "space_group": "R3c", "share_of_atoms": 0.571, "formation_energy_eV_per_atom": -1.365, "structure_is_from": "the Materials Project"}, {"formula": "CO2", "space_group": "Pa-3", "share_of_atoms": 0.167, "formation_energy_eV_per_atom": -1.384, "structure_is_from": "the Materials Project"}, {"formula": "C", "share_of_atoms": 0.159}, {"formula": "N2", "space_group": "P4_2/mnm", "share_of_atoms": 0.064, "formation_energy_eV_per_atom": -0.047, "structure_is_from": "the Materials Project"}, {"formula": "CF4", "space_group": "C2/c", "share_of_atoms": 0.04, "formation_energy_eV_per_atom": -2.036, "structure_is_from": "the Materials Project"}], "energy_above_that_mixture_meV_per_atom": 193}, "measured": ["Measured at an unlisted temperature: a = 5.143 Å, b = 12.809 Å, c = 7.037 Å and β = 128.30° (Hughes and Small, Acta Crystallographica B, 1972; COD 2105330). The relaxed volume is 12.0% smaller. In the measured cell, the relaxed fractional coordinates put every atom within 0.28 Å of its measured place. One C atom's nearest F in the measured crystal lies at 1.33 Å, and in the relaxed one those two lie 1.37 Å apart. Either the calculation or the measurement may be at fault, since published coordinates are often much less sure than the cell.", "Measured: volume 10.11 Å³/atom (diffraction)."], "structure": {"cell": {"a": 5.107, "b": 11.815, "c": 6.997, "beta": 130.69}, "sites": [["C", "4e", 0.1095, 0.1802, 0.4605], ["C", "4e", 0.2659, 0.1018, 0.6862], ["H", "4e", 0.1603, 0.2309, 0.0145], ["H", "4e", 0.3031, 0.5132, 0.5477], ["H", "4e", 0.3041, 0.5784, 0.7746], ["O", "4e", 0.1022, 0.0824, 0.7568], ["N", "4e", 0.4208, 0.5639, 0.7025], ["F", "4e", 0.2376, 0.6644, 0.2136], ["F", "4e", 0.2439, 0.1552, 0.3486]], "relaxed_in": "r²SCAN+rVV10", "before_relaxation": {"source": "a measured one from the Crystallography Open Database", "space_group": "P2_1/c", "cell": {"a": 5.143, "b": 12.809, "c": 7.037, "beta": 128.3}, "sites": [["C", "4e", 0.1411, 0.1778, 0.4948], ["C", "4e", 0.2854, 0.1011, 0.7066], ["H", "4e", 0.181, 0.241, 0.04], ["H", "4e", 0.32, 0.526, 0.58], ["H", "4e", 0.345, 0.572, 0.781], ["O", "4e", 0.1301, 0.0855, 0.7831], ["N", "4e", 0.4249, 0.5612, 0.7049], ["F", "4e", 0.1879, 0.6661, 0.1648], ["F", "4e", 0.2599, 0.156, 0.3761]]}}, "notes_on_the_results": {"notes": ["DFT reaches this structure both by itself and after a learned potential has taken the relaxation's first steps. No distortion of lower symmetry was looked for, except any that an order of spins or orbitals brings, so the crystal may be unstable against one.", "Its volume ends 12% smaller and its cell's b ends 8% shorter than in the measured structure from which it began. The calculation leaves out thermal and zero-point expansion.", "The strongest bonds, judged by their lengths, form separate C₂H₃ONF₂ groups, and the shortest contact between those is H–O at 1.94 Å. Between atoms other than H it is O–N at 2.87 Å.", "The relaxed crystal is itself among the listed phases, and the Materials Project or the COD lists a sample in its space group.", "No moments survive from a start with parallel spins.", "The band gap is indirect, from a point near k = (0.28, 0, 0.18) to Γ. The least direct gap lies at a point near k = (0, 0, 0.1). Here k is in the reciprocal axes of the conventional cell."]}, "run_times": {"relaxation_and_ground_state": ["The learned potential PET-MAD, first guess at the structure, which DFT may not use (36 atoms): 26 s on 4 vCPUs (AMD EPYC).", "r²SCAN+rVV10 single point, 2 runs (36 atoms, spin-polarised): 9 s (32 k-points) and 10 s (30 k-points) on 16 vCPUs (AMD EPYC).", "r²SCAN+rVV10 relaxation, 4 runs (36 atoms): from 11 s (16 k-points, 9 steps) to 30 s (32 k-points, 13 steps) on 16 vCPUs (AMD EPYC), summing to 68 s.", "r²SCAN+rVV10 single point with band energies, 2 runs (36 atoms, 30 k-points): 9 s (bands at 30 k-points) and 13 s (bands at 95 k-points) on 16 vCPUs (AMD EPYC).", "Together these used 31 vCPU-minutes."]}}